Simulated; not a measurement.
{"formula": "SrLaAuSi3", "space_group": "Fmmm", "property": "orbital make-up of the electronic states", "method": {"name": "r²SCAN, with Löwdin's projections of the states", "program": "our DFT code", "known_error": "In our tests on 61 crystals, our DFT code and VASP agreed within 0.05 eV on a centre and 1 point on a share nine times in ten, but another choice of orbitals often changes a share by 10 to 60% of itself, and typically moves a centre by 0.1 eV, or by 0.3 for an early metal's d and 0.7 for a metal's p."}, "notes": ["Our DFT code projects the states on free atoms' orbitals, made orthogonal by Löwdin's method, and our own script averages over energy, so counts and shares are approximate.", "A shell's centre is the mean energy of the middle 80% of its filled states, over all its element's atoms, and its marks are the means around their 10% and 90% points. Its count includes its share of the bonds, so a formally empty shell has one too.", "Energies are from the Fermi level, and states are counted down to −12 eV, or −17 for La 5d and Si 3p. A shell may have gaps between its marks, so its centre is a mean and needn't be a level. Weight in a distant band can pull a mark far out, and the centre too.", "Densities of states are of both spins, and are converged to about 5%, except beside narrow peaks and in dips. Those at the Fermi level are averaged over about 0.1 eV, so beside a steep edge they take in its tail.", "The rest of the states lies in shells that aren't named, such as most elements' outer s, or in no orbital, as between the atoms. Most metals' empty p shells aren't projected on, so their neighbours' counts and shares take in part of that weight.", "The empty d shell of Sr is projected on for the shares, and not for the counts.", "The d shells of Sr and La are wide enough to take in part of the neighbours' states, so their weight in the filled states and at the Fermi level can be too high.", "The f shell of La is empty in the free atom, so its count is mixed in from other states, and its weight in the filled states and at the Fermi level depends much on the projection.", "These states are calculated without spin–orbit coupling, which would split Au 5d."], "structure": {"cell": {"a": 8.369, "b": 9.162, "c": 14.414}, "sites": [["Sr", "8h", 0, 0.2484, 0], ["La", "8f", 0.25, 0.25, 0.25], ["Au", "8i", 0, 0, 0.3344], ["Si", "8i", 0, 0, 0.1651], ["Si", "16n", 0.2457, 0, 0.0831]], "relaxed_in": "r²SCAN", "starting_structure": "a calculated one from the Open Quantum Materials Database"}, "values": {"filled_shells": {"La 5d": {"electrons_per_atom": 2.2, "centre_eV": -2.3, "lower_mark_eV": -7.3, "upper_mark_eV": -0.2}, "La 4f": {"electrons_per_atom": 0.1, "centre_eV": -2.3, "lower_mark_eV": -6.2, "upper_mark_eV": -0.3}, "Au 5d": {"electrons_per_atom": 9.5, "centre_eV": -5.64, "lower_mark_eV": -6.9, "upper_mark_eV": -4.3}, "Si 3p": {"electrons_per_atom": 3.2, "centre_eV": -3.24, "lower_mark_eV": -7.3, "upper_mark_eV": -1.0}}, "states_at_the_fermi_level_per_eV_per_atom": 0.43, "mean_states_per_eV_per_atom_in_ranges_from_the_fermi_level": {"−1.5 to 0 eV": 0.4, "−0.3 to 0 eV": 0.42, "0 to 0.3 eV": 0.38, "0 to 1.5 eV": 0.45}, "shares_at_the_fermi_level_percent": {"La 5d": 46, "Si 3p": 21, "Sr 4d": 16, "Au 5d": 4, "La 4f": 3, "the rest": 11}, "states_at_the_fermi_level_per_eV_per_atom_of_its_element": {"Sr 4d": 0.42, "La 5d": 1.19, "La 4f": 0.07, "Au 5d": 0.099, "Si 3p": 0.18}}, "ground_state": {"method": "r²SCAN", "program": "our DFT code", "energy_above_hull_meV_per_atom": 36, "magnetic_order": "none"}, "notes_on_the_results": {"notes": ["Within 1.5 eV of the Fermi level the density of states, per eV and atom and averaged over about 0.1 eV, is highest (1.04) at +1.45 eV. Within 1.5 eV of the Fermi level it is lowest (0.21) at −0.50 eV.", "The remaining notes are on the crystal's structure and ground state.", "Another structure of this formula, one from OQMD in space group Fmmm too but with its atoms arranged differently, lies 36 meV per atom below the crystal."]}, "run_times": {"this_property": ["Our DFT code, r²SCAN single point with density of states, 2 runs (12 atoms, 6×6×6 k-mesh, 12×12×12 k-mesh for the density of states): 56 to 65 s each on 16 vCPUs (Intel Xeon).", "Of these, the runs added for the analysis of the shells (methods run: r²SCAN) used 17 vCPU-minutes.", "Of these, the runs added for the analysis of the Fermi level (methods run: r²SCAN) used 15 vCPU-minutes.", "A calculation may also rest on runs that weren't added for it."]}}